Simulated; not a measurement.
{"formula": "Au7GaAl2", "space_group": "C2/c", "property": "relaxed structure and formation energy", "method": {"name": "r²SCAN", "program": "our DFT code", "known_error": "On alloys and other crystals with few anions or none in our tests, it missed measured formation enthalpies by 0.05 eV per atom and volumes by 1.5% on average. Its competing phases and elements may have used any of our builds. Put on one zero, their energies agreed within 0.13 meV per atom in nine of ten, but about one magnetic run in fifty ended in another state."}, "notes": ["DFT took every step of the relaxation. No distortion of lower symmetry was looked for, except any that an order of spins or orbitals brings, so the crystal may be unstable against one.", "The values with spin–orbit coupling rest on a further run, with no atom moved. All the others leave it out. In our tests on six compounds, our DFT code and VASP differed by 0.01 eV per atom on average in the coupling's effect on the formation energy.", "The hull is built from a list of measured and predicted phases of these elements, in the same method. Most of those were relaxed by a learned potential and then loosely by DFT, which in a few left the potential's cell as it was.", "In our tests the cohesive energies of 22 transition metals missed by 0.4 eV per atom on average, and a compound carries its elements' errors in proportion.", "The states at the Fermi level are averaged over about 0.1 eV.", "A label such as Au1 counts that element's sites, in the structure's order.", "The formation energy is relative to fcc Au, α-Ga and fcc Al.", "Our list of phases has no other structure of this formula, so none was compared."], "caution": "Some of these results are doubtful; see the notes after them.", "values": {"formation_energy_eV_per_atom": -0.194, "energy_above_hull_meV_per_atom": 55, "cohesive_energy_eV_per_atom": 3.59, "band_gap_eV": 0.0, "states_at_fermi_level_per_eV_per_atom": 0.26, "unenhanced_sommerfeld_coefficient_mJ_per_K2_per_mol_of_atoms": 0.62, "density_g_per_cm3": 14.3, "volume_Å3_per_atom": 17.45, "magnetic_order": "none", "formation_energy_with_spin_orbit_eV_per_atom": -0.204, "band_gap_with_spin_orbit_eV": 0.0, "states_at_fermi_level_with_spin_orbit_per_eV_per_atom": 0.27, "dimensions_of_bonding": 3, "is_polar": false, "nearest_neighbours_Å": {"Au–Al": 2.57, "Au–Ga": 2.6}, "neighbours": {"Au1": "2 Ga at 2.66 and 2.71 Å, 2 Al at 2.74 Å and 8 Au (4 at 2.83 to 2.90 and 4 at 3.38 to 3.40 Å)", "Au2": "2 Al at 2.61 and 2.83 Å, 1 Ga at 2.69 Å and 9 Au at 2.81 to 3.40 Å", "Au3": "3 Al (1 at 2.62, 1 at 2.72 and 1 at 3.36 Å), 1 Ga at 2.75 Å and 7 Au at 2.78 to 3.21 Å", "Au4": "3 Al (1 at 2.57, 1 at 2.61 and 1 at 2.98 Å), 1 Ga at 2.60 Å and 7 Au at 2.78 to 3.23 Å", "Ga": "8 Au at 2.60 to 2.75 Å", "Al": "10 Au (8 at 2.57 to 2.98 and 2 at 3.36 to 3.44 Å), 1 Ga at 3.16 Å and 2 Al at 3.31 Å"}, "lowest_mixture_of_other_formulas": [{"formula": "Au8Al3", "space_group": "R-3c", "share_of_atoms": 0.688, "formation_energy_eV_per_atom": -0.274, "structure_is_from": "the Materials Project"}, {"formula": "Au3Ga2", "space_group": "Pnma", "share_of_atoms": 0.25, "formation_energy_eV_per_atom": -0.187, "structure_is_from": "Alexandria"}, {"formula": "Au4Al", "space_group": "P2_13", "share_of_atoms": 0.062, "formation_energy_eV_per_atom": -0.212, "structure_is_from": "the Materials Project"}], "energy_above_that_mixture_meV_per_atom": 55}, "structure": {"cell": {"a": 13.36, "b": 5.373, "c": 10.696, "beta": 114.65}, "sites": [["Au", "4e", 0, 0.0885, 0.25], ["Au", "8f", 0.0917, 0.3125, 0.5745], ["Au", "8f", 0.1305, 0.1941, 0.9959], ["Au", "8f", 0.1938, 0.3805, 0.3599], ["Ga", "4e", 0, 0.5836, 0.25], ["Al", "8f", 0.2076, 0.0793, 0.8044]], "relaxed_in": "r²SCAN", "before_relaxation": {"source": "a calculated one from the Alexandria database", "space_group": "C2/c", "cell": {"a": 13.588, "b": 5.415, "c": 10.734, "beta": 114.55}, "sites": [["Au", "4e", 0, 0.0856, 0.25], ["Au", "8f", 0.0919, 0.3115, 0.5723], ["Au", "8f", 0.1299, 0.1934, 0.9991], ["Au", "8f", 0.1935, 0.3813, 0.3597], ["Ga", "4e", 0, 0.5817, 0.25], ["Al", "8f", 0.2072, 0.0798, 0.8053]]}}, "notes_on_the_results": {"notes": ["Started from a learned potential's guess instead, DFT relaxes the crystal into another form, which isn't clearly lower.", "No lower state came from starting with parallel spins.", "Its electrons could fill whole bands, but these overlap the next by at least 1.26 eV."]}, "run_times": {"relaxation_and_ground_state": ["The learned potential PET-MAD, first guess at the structure, which DFT may not use (20 atoms): 18 s on 4 vCPUs (Intel Xeon).", "Our DFT code, r²SCAN single point, 2 runs (20 atoms, 30 k-points, spin-polarised): 41 to 45 s each on 4 vCPUs (Intel Xeon).", "Our DFT code, r²SCAN single point, 8 runs (20 atoms): from 5 s (108 k-points, light settings) to 37 s (288 k-points) on 16 vCPUs, summing to 2.5 min.", "Our DFT code, r²SCAN relaxation, 4 runs (20 atoms): from 8 s (50 k-points, 5 steps) to 96 s (288 k-points, 12 steps) on 16 vCPUs, summing to 3.0 min.", "Our DFT code, r²SCAN single point with band energies (20 atoms, 144 k-points, bands at 183 k-points): 70 s on 16 vCPUs (Intel Xeon).", "Our DFT code, r²SCAN single point with density of states (20 atoms, 81 k-points, 648-point k-mesh for the density of states): 50 s on 16 vCPUs (Intel Xeon).", "Our DFT code, r²SCAN+SOC single point with density of states (20 atoms, 81 k-points, 648-point k-mesh for the density of states): 62 s on 16 vCPUs (AMD EPYC).", "Together these used 2.4 vCPU-hours."]}}